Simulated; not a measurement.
{"formula": "K3Na2I3Br2", "space_group": "I4/mmm", "property": "spin–orbit splittings at the band edges", "method": {"name": "r²SCAN with spin–orbit coupling", "program": "dft", "known_error": "In our tests on 11 semiconductors with no atom heavier than tellurium, r²SCAN's split-off energies were typically 5% under the measured ones (in Carrier and Wei, arXiv:cond-mat/0403409), while its gaps are usually too narrow, and its spin splittings have had only one test against measurement (Sakano et al., arXiv:1205.3005)."}, "notes": ["The bands, and so the gap, were made self-consistent with spin–orbit coupling, with no atom moved.", "The crystal has an inversion, which with time reversal keeps every level twofold, so no band's spins are split.", "The remaining notes are on the crystal's structure and ground state.", "The gap of a halide in r²SCAN+rVV10 is typically 25 to 35% too narrow, by our tests.", "With spin–orbit coupling a gap in r²SCAN+rVV10 is usually too narrow, so it needn't be nearer the real one than the gap without."], "structure": {"cell": {"a": 5.074, "c": 30.818}, "sites": [["K", "2a", 0, 0, 0], ["K", "4e", 0, 0, 0.3898], ["Na", "4d", 0, 0.5, 0.25], ["I", "2b", 0, 0, 0.5], ["I", "4e", 0, 0, 0.1172], ["Br", "4e", 0, 0, 0.2865]], "relaxed_in": "r²SCAN+rVV10", "starting_structure": "a calculated one from the Alexandria database"}, "values": {"r²SCAN_gap_without_the_coupling_eV": 4.07, "r²SCAN_gap_with_the_coupling_eV": 3.77, "valence_top_at": "Γ", "conduction_bottom_at": "Γ", "valence_spin_splitting_meV": 0, "valence_spin_splitting_coefficient_α_eV_Å": 0, "conduction_spin_splitting_meV": 0, "conduction_spin_splitting_coefficient_α_eV_Å": 0}, "ground_state": {"method": "r²SCAN+rVV10", "program": "dft", "energy_above_hull_meV_per_atom": 81, "magnetic_order": "none"}, "notes_on_the_results": {"notes": ["Without the coupling, neither edge is a threefold level that lies clear of the other bands, so no split-off energy is given."]}, "run_times": {"this_property": ["r²SCAN single point, 2 runs (10 atoms): 7 s (25 k-points) and 12 s (128 k-points) on 4 vCPUs (Intel Xeon).", "r²SCAN single point with band energies, 2 runs (10 atoms, 25 k-points): 6 s (bands at 4 k-points) and 12 s (bands at 29 k-points) on 4 vCPUs (Intel Xeon).", "r²SCAN+SOC single point with band energies (10 atoms, 25 k-points, with a search for the band edges over many further k-points): 13 s on 16 vCPUs (Intel Xeon).", "Together these used 5.9 vCPU-minutes."]}}